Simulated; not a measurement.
{"formula": "ScTe", "space_group": "P6_3/mmc", "property": "surface energy and work function", "of": {"face": "(1 0 -1 1)", "termination": "half a plane of Sc, with Te at 1.32 Å beneath it as cut"}, "method": {"name": "r²SCAN+rVV10 on a slab", "program": "dft", "known_error": "In our r²SCAN tests, work functions were 0.2 eV too low on average and up to 0.7 (37 faces of 16 crystals), and five elements' mean surface energies within 21% of measurement; compounds' are untested."}, "notes": ["The surface stress is rough: in our test on one face of a metal, it went from 0.8 to 1.9 N/m with the mesh and the thickness.", "The cut leaves half of one plane on each side, and a face that ends in a whole plane can have very different values.", "The cut breaks 15.6 Sc–Te (2.94 Å) and 3.1 Sc–Sc (3.45 Å) bonds per nm², for the two new faces together.", "The slab is bare and stoichiometric. A learned potential (PET-OMat) chose its cut and starting positions, from which r²SCAN+rVV10 relaxed it. A reconstruction may have been missed, and no other thickness was tried.", "The values leave out spin–orbit coupling."], "values": {"surface_energy_J_per_m2": 0.97, "work_function_eV": 2.67, "tensile_surface_stress_averaged_over_directions_N_per_m": 0.2, "outer_atoms_move_out_from_slab_middle_A": {"Sc": -0.56}}, "structure": {"cell": {"a": 4.116, "c": 6.901}, "sites": [["Sc", "2a", 0, 0, 0], ["Te", "2c", "1/3", "2/3", 0.25]], "relaxed_in": "r²SCAN+rVV10", "starting_structure": "a calculated one from the Materials Project", "slab": {"atoms": 40, "thickness_A": 15.8, "surface_cell": {"a": 8.04, "b": 8.23, "gamma": 104.8}}}, "ground_state": {"method": "r²SCAN+rVV10", "program": "dft", "energy_above_hull_meV_per_atom": 0, "magnetic_order": "none"}, "notes_on_the_results": {"notes": ["Another cut of this face gives 0.99 J/m², as the mean of its two sides.", "The remaining notes are on the crystal's structure and ground state.", "Another structure of this formula, a measured one (COD 2018282) in space group P6_3/mmc too but with its atoms arranged differently, lies 17 meV per atom above the crystal."]}, "run_times": {"this_property": ["The learned potential PET-OMat, screening and relaxations of candidate slabs, 3 runs (at most 112 atoms): from 22 s (1 face) to 91 s (13 faces) on 16 vCPUs (Intel Xeon), summing to 2.5 min.", "r²SCAN+rVV10 relaxation in a fixed cell, 4 runs (cell with vacuum): from 1.7 min (16 atoms, 54 k-points, 3 steps) to 16 min (40 atoms, 25 k-points, 7 steps) on 16 vCPUs, summing to 27 min.", "r²SCAN+rVV10 single point, 6 runs: from 33 s (8 atoms, 1,120 k-points) to 5.8 min (40 atoms, 49 k-points, cell with vacuum) on 16 vCPUs, summing to 11 min.", "r²SCAN+rVV10 single point, 2 runs (4 atoms): 86 s (2,128 k-points) and 98 s (2,058 k-points) on 4 vCPUs.", "Together these used 11 vCPU-hours.", "These runs were for 4 cuts of its faces together."]}}